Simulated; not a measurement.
{"what": "The least recoil energy that knocks H₃O off a surface, as in sputtering and in the ion step of plasma atomic layer etching", "surface": "a rearranged form of amorphous SiO₂ with OH, then modified (added HCl: 4 in the cell, or 2.8 per nm²)", "kick": "It's given to the group H₃O, led by its O, along the outward normal. All its atoms get the same velocity, whereas a real collision usually hits one. Of a recoil of the O alone, only 84% would be the motion of the group as a whole, so its threshold could be quite different.", "series": "Other records change the material, its ending, the modifier, its coverage, the kicked atoms or the angle.", "method": "Born–Oppenheimer molecular dynamics in plane-wave PAW DFT, with r²SCAN in VASP, a cutoff of 400 eV and no dipole correction. It has Γ alone, Gaussian smearing of 0.08 eV, whose free energy it follows, and the PAW files Cl, H, O and Si.", "search": "The kicked atoms are given one common velocity, and the rest start still, at 0 K. Velocity Verlet moves them on VASP's forces, with no thermostat and a time step that keeps each move under about 0.1 Å. As bonds stretch, the electrons are solved again from spin-polarised starts, and a lower state is taken. A trial near the threshold then goes back to about where that state became the lower. The energy that it still gains is added to the outward motion of the kicked atoms and their ligands. A trial ends once the leading atom has turned back, or has come clear, with whatever it carries, by 2.5 Å more than the covalent radii's sum and at least 4 Å, or by 0.8 Å less once it's over the whole slab and pulled by under 0.2 eV/Å. One that does neither in 1.6 ps or 700 steps, or that nears the slab's next image, counts as not leaving. One that is clear counts as leaving if it has energy to spare. That is its kinetic energy along the normal, less the binding that remains and the numerical drift of the total energy, of which a hot molecule, or one with atoms that weren't kicked, is charged only its rise's share. The binding comes from the slab and the fragment calculated apart, each neutral and as it stands. Kicks are tried until one that takes it off and one that doesn't lie within 6%. That assumes that a stronger kick never does less, which can fail where the atom runs into others or can take them with it. Where that seemed likely, a weaker kick was tried too.", "limits": "This is one site and one direction, and counts only the first flight. What leaves is taken to be neutral, and the electrons stay in their lowest state that was found. Their total spin is free to change, which a real flight may be too quick for, and would then cost more. There are no vibrations, which would spread the threshold, and no spin–orbit coupling, which would lower it for a heavy open-shell atom. It isn't the ion energy at which sputtering begins, since an ion passes on only part of its energy, and that has to be turned outwards.", "check_against_measurements": "Three thresholds in r²SCAN were checked against electron-beam damage. A threshold's largest part is the energy to free an atom, which was checked by 24 elements' cohesive energies, without zero-point or spin–orbit terms. In r²SCAN those are a mean of 0.36 eV (6%) off, and the differences between elements 0.51 eV (25%), of which 94% have the right sign. The three thresholds meet the marks that were set beforehand, and those differences miss theirs, of 20%. Neither check has a surface of this sort, so it's unchecked.", "slab": "Cl₄H₁₆O₆₀Si₂₉, over 145 Å². The slab was cut from a glass that the learned potential PET-MAD-S 1.6 quenched from the melt, and that r²SCAN+rVV10 relaxed to zero stress. Its lower part is held, and the cut bonds there are capped with H or OH. That potential chose which silanols to condense, and annealed the top, and r²SCAN+rVV10 then chose among several forms. This is one patch of 1.5 nm² of one glass, whose sites differ from each other and from other patches'. It has strained small rings, and hollows about 5 Å deep. All that, and any count in its name, describes the surface as it was first made. A further search with nothing added, on learned potentials and then in DFT, found a rearranged form, which is the start here. Its energy against the first, in eV a cell, is -1.62 in r²SCAN+rVV10, -2.00 in RPBE and -1.62 in rev-vdW-DF2. Back bonds broken: 3 Si–O. New ones: 2 Si–O. A real surface needn't have this form. The modified layer is the lowest, in r²SCAN+rVV10 in our DFT code, of those that learned potentials proposed after 5,396 trial structures. A plasma leaves a layer that is less ordered, and often thicker. Its lattice is r²SCAN+rVV10's, from our DFT code. Its free atoms were relaxed in r²SCAN in VASP, to a largest force of 0.04 eV/Å.", "threshold_in_r²SCAN": {"eV": 2.23, "between_eV": [2.181, 2.27], "found": "as the middle of those two kicks, to within 2.0%", "the_O_leaves_just_above_it_as": "H₂O, with HCl behind it"}, "doubts": ["Some of these results are doubtful; see the notes after them."], "the_kicked_atoms": {"about": "In r²SCAN, before the kick. Bonds are judged by distance, up to 1.25 times the covalent radii's sum, but none is counted between a compound's cations, and only one for an H on a non-metal. Bader's charges scatter by about 0.1 e between like atoms.", "kicked_mass_Da": 19.0, "depth_of_the_O_under_the_highest_atom_Å": 0.71, "bonds_to_the_rest_Å": "none", "bonds_within_the_group_Å": {"O–H": [1.02, 1.02, 1.03]}, "nearest_contact": "H–O, at 1.55 Å. With no bond by that rule, it may still be held by its charge or by hydrogen bonds.", "Bader_charges_e": {"the_kicked_O": -1.36, "the_whole_group": 0.74}, "the_slab's_gap_on_these_k_points_eV": 6.04}, "frozen_removal_energy": {"about": "The energy to take the kicked atoms far away with every atom frozen, theirs and the slab's, as single points on the r²SCAN structure. The slab and the free atoms are each neutral, and each the lowest that a few starting spins led to. The other methods start from r²SCAN's electronic states, and only rVV10 has long-range dispersion. Nothing relaxes, so it's more than a desorption energy.", "eV": {"r²SCAN": 6.91, "r²SCAN+rVV10": 7.01, "PBEsol": 6.79, "RPBE": 6.05, "HSE06": 7.13}, "the_methods": "agree that it costs energy", "spread_eV": 1.07, "spread_%_of_r²SCAN's": 15.5, "moments_in_r²SCAN_μB": {"free H₃O": 1, "the slab that is left": 0.98}}, "trials_in_r²SCAN": [{"kick_eV": 1.854, "outcome": "OH₂(ClH) comes clear, but would fall back, and is so stretched that it may come apart", "kicked_atoms_that_tore_off_the_O": ["H"], "after_fs": 652, "steps_calculated": 527, "highest_rise_of_the_group's_centre_Å": 5.31, "binding_that_remains_eV": 0.1, "spare_eV": -0.14, "drift_of_the_total_energy_%_of_the_kick": 51.7}, {"kick_eV": 2.013, "outcome": "OH₂(ClH)₂ comes clear, but would fall back", "after_fs": 618, "steps_calculated": 543, "highest_rise_of_the_group's_centre_Å": 5.25, "binding_that_remains_eV": 0.04, "spare_eV": -0.05, "drift_of_the_total_energy_%_of_the_kick": 51.8}, {"kick_eV": 2.124, "outcome": "the O turned back", "kicked_atoms_that_tore_off_the_O": ["H"], "after_fs": 579, "steps_calculated": 538, "highest_rise_of_the_group's_centre_Å": 5.73, "drift_of_the_total_energy_%_of_the_kick": 51.3}, {"kick_eV": 2.181, "outcome": "OH₂(ClH) comes clear, but would fall back", "after_fs": 516, "steps_calculated": 491, "highest_rise_of_the_group's_centre_Å": 6.09, "binding_that_remains_eV": 0.16, "spare_eV": -0.13, "drift_of_the_total_energy_%_of_the_kick": 43.4}, {"kick_eV": 2.27, "outcome": "H₂O, with HCl behind it, leaves", "kicked_atoms_that_the_O_left_behind": ["H"], "after_fs": 289, "steps_calculated": 243, "highest_rise_of_the_group's_centre_Å": 6.0, "binding_that_remains_eV": 0.08, "spare_eV": 0.03, "drift_of_the_total_energy_%_of_the_kick": 27.2}, {"kick_eV": 2.363, "outcome": "H₂O, with HCl behind it, leaves", "kicked_atoms_that_the_O_left_behind": ["H"], "after_fs": 240, "steps_calculated": 193, "highest_rise_of_the_group's_centre_Å": 5.73, "spare_eV": 0.07, "drift_of_the_total_energy_%_of_the_kick": 21.1}, {"kick_eV": 2.775, "outcome": "H₂O leaves", "kicked_atoms_that_the_O_left_behind": ["H"], "after_fs": 193, "steps_calculated": 157, "highest_rise_of_the_group's_centre_Å": 5.59, "binding_that_remains_eV": 0.08, "spare_eV": 0.11, "drift_of_the_total_energy_%_of_the_kick": 15.1}, {"kick_eV": 3.438, "outcome": "H₂O leaves", "kicked_atoms_that_the_O_left_behind": ["H"], "after_fs": 188, "steps_calculated": 175, "highest_rise_of_the_group's_centre_Å": 5.71, "drift_of_the_total_energy_%_of_the_kick": 12.9}, {"kick_eV": 3.827, "outcome": "H₂O leaves", "kicked_atoms_that_the_O_left_behind": ["H"], "after_fs": 183, "steps_calculated": 176, "highest_rise_of_the_group's_centre_Å": 5.59, "binding_that_remains_eV": 0.08, "spare_eV": 0.02, "drift_of_the_total_energy_%_of_the_kick": 10.5}, {"kick_eV": 7.654, "outcome": "H₃O comes clear, but would fall back", "after_fs": 82, "steps_calculated": 85, "highest_rise_of_the_group's_centre_Å": 5.67, "kinetic_energy_along_the_normal_eV": 2.67, "binding_that_remains_eV": 2.88, "drift_of_the_total_energy_%_of_the_kick": 1.8}, {"kick_eV": 8.075, "outcome": "H₃O leaves", "after_fs": 76, "steps_calculated": 83, "highest_rise_of_the_group's_centre_Å": 5.56, "kinetic_energy_along_the_normal_eV": 3.23, "binding_that_remains_eV": 2.85, "drift_of_the_total_energy_%_of_the_kick": 1.8}, {"kick_eV": 9.977, "outcome": "H₃O leaves", "after_fs": 58, "steps_calculated": 75, "highest_rise_of_the_group's_centre_Å": 5.01, "kinetic_energy_along_the_normal_eV": 5.52, "binding_that_remains_eV": 2.96, "spare_eV": 2.43, "drift_of_the_total_energy_%_of_the_kick": 1.4}], "the_slowest_flight_that_left": {"about": "In r²SCAN, after the kick of 2.27 eV. The rise, the kinetic energy and the pull are along the normal, for the centre of mass of the kicked atoms with any ligands that hung on them, less any that have broken away. Their moment is that within the PAW spheres, which hold only part of it.", "columns": ["fs", "rise_Å", "kinetic_energy_eV", "the_cell's_potential_energy_eV", "pull_back_eV_per_Å", "moment_μB"], "rows": [[11.8, 0.55, 1.95, 0.84, 0.0], [23.72, 1.05, 1.51, 0.69, 0.89, 0.0], [36.67, 1.52, 1.09, 0.97, 0.85, 0.0], [53.16, 2.0, 0.65, 1.17, 1.03, 0.0], [74.08, 2.5, 0.54, 1.31, 0.46, 0.0], [96.3, 3.04, 0.59, 1.42, 0.97, 0.0], [116.5, 3.52, 0.45, 1.37, 0.6, 0.0], [139.15, 4.02, 0.44, 1.61, 2.34, 0.0], [164.56, 4.5, 0.3, 1.74, 2.94, 0.0], [197.04, 5.01, 1.51, 0.84, 0.0], [235.96, 5.51, 0.13, 2.01, 3.49, 0.0], [289.05, 6.0, 0.04, 2.09, -5.85, 0.0]], "as_H₂O_comes_clear": {"angle_from_the_normal_deg": 56, "kinetic_energy_of_its_sideways_motion_eV": 0.14, "kinetic_energy_of_its_rotation_and_vibration_eV": 0.05}}, "tests_of_the_method": {"The frozen removal energy in r²SCAN on a shifted 2×2 mesh": {"eV": 6.91, "difference_eV": 0.0, "difference_%": 0.0}}, "structure": {"about": "In Å, with atoms counted from 0.", "cell": [[12.048, 0.0, 0.0], [-0.184, 12.041, 0.0], [0.0, 0.0, 26.3]], "symbols": ["O", "Si", "Si", "Si", "O", "Si", "O", "O", "O", "O", "O", "O", "O", "O", "O", "O", "Si", "Si", "Si", "Si", "Si", "O", "O", "O", "O", "O", "H", "H", "O", "O", "H", "H", "H", "H", "Si", "Si", "O", "O", "O", "O", "O", "Si", "O", "O", "O", "O", "Si", "Si", "O", "Si", "Si", "O", "O", "O", "Si", "O", "O", "Si", "O", "O", "Si", "O", "Si", "Si", "Si", "O", "Si", "O", "O", "O", "O", "O", "O", "O", "O", "O", "O", "Si", "O", "O", "Si", "Si", "O", "O", "Si", "O", "Si", "Si", "O", "O", "O", "O", "H", "O", "O", "O", "H", "Cl", "Cl", "Cl", "H", "H", "H", "H", "H", "Cl", "H", "H", "H"], "positions": [[8.161, 3.645, 3.092], [6.606, 3.958, 3.436], [6.571, 8.685, 3.449], [0.771, 0.764, 3.654], [7.192, 10.182, 3.744], [9.444, 3.98, 4.027], [5.076, 8.57, 4.086], [7.549, 7.546, 4.092], [5.941, 2.668, 4.148], [2.237, 0.405, 4.21], [6.488, 5.182, 4.481], [9.145, 0.083, 4.704], [11.695, 0.874, 4.784], [9.067, 5.368, 4.81], [3.884, 10.753, 4.875], [9.703, 2.679, 4.951], [7.654, 6.183, 4.968], [7.948, 10.878, 5.0], [10.2, 1.178, 5.301], [4.285, 9.267, 5.312], [3.326, 0.06, 5.346], [8.806, 9.659, 5.647], [2.968, 8.441, 5.835], [6.863, 11.426, 6.101], [5.329, 9.28, 6.562], [2.308, 11.819, 6.685], [5.891, 4.253, 2.189], [6.495, 8.504, 2.0], [0.771, 2.226, 2.933], [0.269, 11.59, 2.618], [10.634, 4.226, 3.212], [2.94, 4.14, 3.884], [1.397, 2.37, 2.221], [11.44, 11.547, 2.236], [2.859, 4.26, 5.32], [5.269, 2.549, 5.618], [4.429, 1.182, 5.627], [2.686, 5.836, 5.577], [4.261, 3.762, 5.954], [1.656, 3.422, 6.025], [7.456, 6.446, 6.536], [2.988, 7.016, 6.606], [6.404, 2.605, 6.744], [10.252, 1.146, 6.938], [4.484, 6.886, 7.245], [11.482, 3.407, 7.446], [1.045, 3.231, 7.518], [6.971, 11.533, 7.722], [8.806, 3.231, 7.688], [10.233, 2.48, 7.882], [7.396, 2.494, 7.996], [1.894, 6.977, 7.779], [7.715, 0.924, 8.219], [8.059, 10.399, 8.108], [2.015, 0.251, 8.15], [1.419, 1.766, 8.088], [0.743, 11.239, 8.699], [11.394, 10.471, 8.991], [5.539, 11.369, 8.462], [3.125, 12.298, 9.115], [1.43, 5.953, 8.939], [11.955, 6.367, 9.29], [4.576, 11.89, 9.673], [10.319, 2.966, 10.891], [2.057, 7.229, 11.517], [5.423, 1.109, 10.411], [11.469, 7.545, 10.315], [2.324, 6.213, 10.276], [2.93, 8.582, 11.316], [11.598, 9.002, 9.649], [1.606, 4.42, 8.47], [9.521, 2.106, 11.976], [4.424, 10.696, 10.762], [2.606, 6.604, 12.923], [10.484, 11.294, 10.03], [6.83, 2.687, 11.963], [10.378, 2.131, 9.47], [9.199, 9.607, 7.243], [10.652, 10.227, 7.55], [9.174, 8.066, 7.717], [5.213, 8.223, 7.819], [7.936, 7.055, 7.94], [6.635, 7.872, 8.494], [4.275, 8.785, 9.012], [4.276, 9.102, 10.593], [9.988, 7.109, 10.781], [8.957, 5.866, 10.523], [5.906, 2.628, 10.638], [7.679, 6.064, 11.488], [5.503, 8.313, 11.357], [4.992, 7.265, 13.633], [8.379, 5.96, 9.01], [5.538, 6.406, 13.82], [6.761, 3.106, 9.344], [9.694, 4.438, 10.669], [0.471, 7.535, 11.574], [4.448, 4.159, 14.238], [3.162, 3.862, 14.347], [6.431, 4.811, 14.097], [4.31, 3.856, 10.808], [7.525, 5.623, 12.344], [5.315, 7.687, 12.764], [2.441, 5.685, 13.21], [4.026, 6.999, 13.456], [8.552, 2.223, 12.059], [12.243, 3.17, 11.512], [6.634, 3.344, 12.675], [10.296, 12.233, 9.896], [6.251, 7.93, 10.874]], "held_atoms": [0, 1, 2, 3, 4, 5, 6, 7, 8, 9, 10, 11, 12, 13, 14, 15, 16, 17, 18, 19, 20, 21, 22, 23, 24, 25, 26, 27, 28, 29, 30, 31, 32, 33], "kicked_atoms": [90, 92, 101, 103], "direction_of_the_kick": [0, 0, 1], "moves_of_over_0.2_Å_by_the_end_of_the_trial_at_2.27_eV": {"O 75": [0.08, 0.25, -0.17], "O 88": [0.28, -0.51, 0.2], "O 89": [0.2, 0.04, -0.22], "O 90": [0.43, -3.13, 6.08], "O 91": [-0.14, 0.09, 0.13], "H 92": [0.29, -0.62, 3.18], "O 94": [0.25, 0.02, -0.27], "H 96": [-0.78, 0.48, 0.55], "Cl 97": [-0.43, -0.07, 0.29], "Cl 98": [-0.75, 1.51, 1.91], "H 100": [0.16, 0.64, -0.06], "H 101": [0.04, -4.49, 6.72], "H 102": [-0.39, -0.04, -0.04], "H 103": [0.65, -2.61, 6.81], "H 106": [0.54, 0.53, -0.72], "H 108": [0.13, 0.35, -0.42]}}, "notes_on_the_results": {"doubts": ["A kick of 1.854 eV already tears H off the O, which stays. So the kick that the O needs doesn't show how strongly it's held.", "The H₃O is an ion on the surface, by its Bader charge, and what leaves is taken to be neutral. Unless a proton moves, much of the threshold is the cost of moving an electron."]}, "run_times": ["r²SCAN relaxation in VASP (109 atoms): 636 s on 32 vCPUs (AMD EPYC).", "single point in VASP (r²SCAN), 17 runs (102 to 109 atoms): 50 to 2,496 s each on 32 vCPUs (AMD EPYC, Intel Xeon).", "single points of a free atom or molecule in VASP, in several spin states (r²SCAN), 14 runs (3 to 7 atoms): 30 to 167 s each on 16 vCPUs (AMD EPYC, Intel Xeon).", "a leg of a r²SCAN trajectory in VASP, 33 runs (109 atoms): 414 to 4,742 s each on 32 vCPUs (AMD EPYC, Intel Xeon).", "single points in VASP (r²SCAN, r²SCAN+rVV10, PBEsol, RPBE), 2 runs (105 to 109 atoms): 123 to 1,356 s each on 32 vCPUs (AMD EPYC).", "single points of a free atom or molecule in VASP, in several spin states (r²SCAN, r²SCAN+rVV10, PBEsol, RPBE) (4 atoms): 87 s on 16 vCPUs (AMD EPYC).", "r²SCAN single point in VASP, with Bader's charges by critic2 (109 atoms): 169 s on 32 vCPUs (AMD EPYC).", "single points in VASP (r²SCAN, HSE06), 2 runs (105 to 109 atoms): 401 to 1,579 s each on 32 vCPUs (AMD EPYC).", "single points of a free atom or molecule in VASP, in several spin states (r²SCAN, HSE06) (4 atoms): 88 s on 16 vCPUs (AMD EPYC)."]}